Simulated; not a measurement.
{"formula": "BaTeS3", "space_group": "Pnma", "property": "core-level binding energy in X-ray photoemission", "of": {"line": "Ba 3d5/2"}, "method": {"name": "HSE06 without the valence electrons' spin–orbit coupling, with a core electron taken out of one atom in a supercell of 40 atoms, and the valence electrons relaxed (ΔSCF)", "program": "dft", "known_error": "In our tests without moments, this calculation in HSE06 put 15 measured lines of elements past Ti too low by 0.4 to 2.8 eV, and in our runs it put the 3d lines of Ba and Cs about 5 eV below estimates that add r²SCAN's shift to the metal's measured line, so only differences between one element's crystals should be set against measurements."}, "notes": ["The hole leaves the supercell charged. The DFT code adds 0.33 eV for its periodic images, with the electrons' permittivity of 5.8 to 6.2 that it gives in r²SCAN.", "Counted from the valence band's top, an energy tells as much of that top as of the atom's charge, and a spectrum that is counted from the Fermi level would lie higher.", "The energies are the calculation's own, with no measured line to set their scale. In the supercell, the DFT code's search for a lower state of the electrons was off. Satellites, vibrations and surfaces are left out.", "The remaining notes are on the crystal's structure and ground state.", "The gap in r²SCAN+rVV10 is typically 20 to 30% too narrow, by our tests."], "values": {"binding_energy_from_the_valence_band_top_eV": 775.23, "counted_from": "the valence band's top"}, "structure": {"cell": {"a": 7.435, "b": 6.912, "c": 10.981}, "sites": [["Ba", "4c", 0.245, 0.25, 0.0869], ["Te", "4c", 0.4767, 0.25, 0.7552], ["S", "4c", 0.1309, 0.25, 0.5556], ["S", "8d", 0.1232, 0.514, 0.8416]], "relaxed_in": "r²SCAN+rVV10", "starting_structure": "a calculated one from the Materials Project"}, "ground_state": {"method": "r²SCAN+rVV10", "program": "dft", "energy_above_hull_meV_per_atom": 0, "magnetic_order": "none"}, "run_times": {"this_property": ["HSE06 single point (20 atoms, 8 k-points): 17 s on 16 vCPUs (AMD EPYC).", "r²SCAN DFPT permittivity and Born charges with their ground state (20 atoms, 36 k-points, further k-points of its own for the field's response): 54 s on 16 vCPUs (AMD EPYC).", "pydefect, image-charge correction: 2 s on 4 vCPUs (AMD EPYC).", "HSE06 ΔSCF core-level binding energy from a ground state and a spin-polarised core-hole run (40 atoms, 4 k-points): 8.1 min on 32 vCPUs (AMD EPYC).", "r²SCAN+rVV10 single point (20 atoms, 8 k-points): 11 s on 4 vCPUs (AMD EPYC).", "r²SCAN single point (20 atoms, 8 k-points): 9 s on 4 vCPUs (AMD EPYC).", "r²SCAN ΔSCF core-level binding energy from a ground state and a spin-polarised core-hole run, with its SCF unconverged (40 atoms, 4 k-points): 2.5 min on 16 vCPUs (AMD EPYC).", "Together these used 5.3 vCPU-hours."]}}